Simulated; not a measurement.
{"formula": "MgAl2Te4", "space_group": "R-3m", "property": "band gap under pressure", "method": {"name": "r²SCAN+rVV10, from cells of slightly less and more volume with the shape and atoms relaxed, at 0 K", "program": "dft", "known_error": "In our tests of r²SCAN on nine mostly stiff crystals without moments, the gap's dE/d ln V was on average 1.0 eV from the measured one and its dE/dP 7 meV per GPa, though a soft crystal's error per GPa can be many times that."}, "notes": ["Its molecules, chains or layers are only weakly bound to one another, so the modulus, and any slope per GPa, is rough.", "The slopes leave out spin–orbit coupling, which can change them.", "The remaining notes are on the crystal's structure and ground state.", "Without spin–orbit coupling, a narrow gap in r²SCAN+rVV10 of a compound of Sb, Te, Hg or Tl can be too wide as well as too narrow.", "With spin–orbit coupling a gap in r²SCAN+rVV10 is usually too narrow, so it needn't be nearer the real one than the gap without."], "caution": "The crystal's structure or ground state is in some doubt; see the notes after the results.", "structure": {"cell": {"a": 4.218, "c": 42.175}, "sites": [["Mg", "3a", 0, 0, 0], ["Al", "6c", 0, 0, 0.237], ["Te", "6c", 0, 0, 0.1243], ["Te", "6c", 0, 0, 0.2966]], "relaxed_in": "r²SCAN+rVV10", "starting_structure": "a calculated one from the Alexandria database"}, "values": {"gap_slope_with_pressure_meV_per_GPa": -67.3, "gap_slope_with_log_volume_eV": 1.86, "least_direct_gap_slope_with_log_volume_eV": -2.74, "hydrostatic_bulk_modulus_GPa": 27.6}, "ground_state": {"method": "r²SCAN+rVV10", "program": "dft", "energy_above_hull_meV_per_atom": 32, "band_gap_eV": 1.09, "band_gap_with_spin_orbit_eV": 0.84, "magnetic_order": "none"}, "notes_on_the_results": {"notes": ["With 2% less and more volume (steps of 0.02 in ln V), and the shape and atoms relaxed, the pressure changes by +0.62 and −0.49 GPa, which is a bulk modulus of 27.6 GPa. Each 1% of volume changes a by 0.22% and c by 0.55%.", "The r²SCAN+rVV10 gap changes by −37 meV when squeezed and by +37 meV when stretched, so dE/d ln V is 1.86 eV and dE/dP is −67.3 meV per GPa.", "The least direct gap changes by +58 meV when squeezed and by −52 meV when stretched, so its dE/d ln V is −2.74 eV and its dE/dP is 99.1 meV per GPa.", "The remaining notes are on the crystal's structure and ground state.", "The crystal lies 32 meV per atom above another structure of this formula, one built by analogy with a form of ZnAl₂Te₄, in space group I-4."]}, "run_times": {"this_property": ["r²SCAN+rVV10 relaxation in a fixed cell, 7 runs (7 atoms, 196 k-points): from 7 s (3 steps) to 14 s (4 steps) on 16 vCPUs (Intel Xeon), summing to 79 s.", "r²SCAN+rVV10 single point with band energies, 3 runs (7 atoms): from 11 s (49 k-points, bands at 29 k-points) to 13 s (64 k-points, bands at 26 k-points) on 4 vCPUs (Intel Xeon), summing to 36 s.", "Together these used 23 vCPU-minutes."]}}